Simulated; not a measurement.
{"formula": "TiNi", "space_group": "P31m", "property": "orbital make-up of the electronic states", "method": {"name": "r²SCAN, with Löwdin's projections of the states", "program": "our DFT code", "known_error": "In our tests on 61 crystals, our DFT code and VASP agreed within 0.05 eV on a centre and 1 point on a share nine times in ten, but another choice of orbitals often changes a share by 10 to 60% of itself, and typically moves a centre by 0.1 eV, or by 0.3 for an early metal's d and 0.7 for a metal's p."}, "notes": ["Our DFT code projects the states on free atoms' orbitals, made orthogonal by Löwdin's method, and our own script averages over energy, so counts and shares are approximate.", "A shell's centre is the mean energy of the middle 80% of its filled states, over all its element's atoms, and its marks are the means around their 10% and 90% points. Its count includes its share of the bonds, so a formally empty shell has one too.", "Energies are from the Fermi level, and states are counted down to −12 eV, or −17 for Ti 3d. A shell may have gaps between its marks, so its centre is a mean and needn't be a level. Weight in a distant band can pull a mark far out, and the centre too.", "Densities of states are of both spins, and are converged to about 5%, except beside narrow peaks and in dips. Those at the Fermi level are averaged over about 0.1 eV, so beside a steep edge they take in its tail.", "The rest of the states lies in shells that aren't named, such as most elements' outer s, or in no orbital, as between the atoms. Most metals' empty p shells aren't projected on, so their neighbours' counts and shares take in part of that weight.", "The remaining notes are on the crystal's structure and ground state.", "r²SCAN can give a metal moments that are too large, or that the real one lacks, and can choose the wrong order."], "caution": "The crystal's structure or ground state is in some doubt; see the notes after the results.", "structure": {"cell": {"a": 7.216, "c": 5.318}, "sites": [["Ti", "1a", 0, 0, 0], ["Ti", "2b", "1/3", "2/3", 0.1133], ["Ti", "3c", 0.3226, 0, 0.7122], ["Ti", "3c", 0.6611, 0, 0.4187], ["Ni", "1a", 0, 0, 0.4565], ["Ni", "2b", "1/3", "2/3", 0.6556], ["Ni", "3c", 0.3094, 0, 0.1899], ["Ni", "3c", 0.64, 0, 0.9282]], "relaxed_in": "r²SCAN", "starting_structure": "a calculated one from the Materials Project"}, "values": {"filled_shells": {"Ti 3d": {"electrons_per_atom": 3.0, "centre_eV": -2.09, "lower_mark_eV": -4.1, "upper_mark_eV": -0.3}, "Ni 3d": {"electrons_per_atom": 8.8, "centre_eV": -2.46, "lower_mark_eV": -3.6, "upper_mark_eV": -1.3}}, "states_at_the_fermi_level_per_eV_per_atom": 0.72, "mean_states_per_eV_per_atom_in_ranges_from_the_fermi_level": {"−1.5 to 0 eV": 0.84, "−0.3 to 0 eV": 0.94, "0 to 0.3 eV": 0.72, "0 to 1.5 eV": 1.05}, "shares_at_the_fermi_level_percent": {"Ti 3d": 60, "Ni 3d": 25, "the rest": 15}, "states_at_the_fermi_level_per_eV_per_atom_of_its_element": {"Ti 3d": 0.86, "Ni 3d": 0.36}}, "ground_state": {"method": "r²SCAN", "program": "our DFT code", "energy_above_hull_meV_per_atom": 28, "magnetic_order": "ferromagnetic"}, "notes_on_the_results": {"notes": ["Within 1.5 eV of the Fermi level the density of states, per eV and atom and averaged over about 0.1 eV, is highest (1.53) at +0.60 eV. Within 1.5 eV of the Fermi level it is lowest (0.60) at −1.25 eV.", "The remaining notes are on the crystal's structure and ground state.", "The crystal lies 28 meV per atom above another structure of this formula, one from the Materials Project in space group P2_1/m."]}, "run_times": {"this_property": ["Our DFT code, r²SCAN single point with density of states (18 atoms, 252 k-points, 1,573-point k-mesh for the density of states, spin-polarised): 3.2 min on 16 vCPUs (AMD EPYC)."]}}